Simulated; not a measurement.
{"formula": "BaSrZn2O2Se2", "space_group": "P3m1", "property": "phonon spectrum", "method": {"name": "harmonic phonons by finite displacements in r²SCAN", "program": "The DFT code for the forces and phonopy 4.13 for the interpolation, with our own scripts for the force constants and sums", "known_error": "In our tests of r²SCAN on insulators without moments, the highest optical frequency at Γ, without any longitudinal shift, was typically 1.3% from the measured one (91 crystals) and the entropy at 298 K 1.2% (62), with nine in ten within about 6 and 4%, but one soft polar mode was 30% too low."}, "notes": ["The force constants are from frozen waves at 4 distinct wavevectors, on a superlattice that is at least 8 Å across.", "The LO–TO splitting is from Born charges and ε∞ found by perturbation theory with r²SCAN.", "The optical frequencies at Γ are without the shift of the longitudinal modes.", "On a superlattice under 10 Å across the displacements may be off by 5% or more, since it has few of the long waves on which they rest.", "The sums over the modes are given whether or not the crystal survives to each temperature, and leave out anharmonicity and thermal expansion.", "An instability between the calculated wavevectors could be missed, as could a weak one to a uniform strain.", "The Debye temperature is that of a Debye spectrum with the same mean frequency, and can lie far from the usual one, which rests on the sound waves.", "The dispersion's lines are in the reciprocal axes of the conventional cell, and run from Γ up to the wave that doubles the primitive cell. A point with * is interpolated, which is least sure for the lowest branches, and can make a real mode imaginary. At ζ = 0 the longitudinal modes have their shift for that direction. On a superlattice under 10 Å across, a low mode with * can be off by half or more, as one was in our test of HfVGe.", "The remaining notes are on the crystal's structure and ground state.", "The gap in r²SCAN is typically 20 to 30% too narrow, by our tests."], "values": {"has_imaginary_modes": false, "highest_frequency_cm-1": 600, "optical_frequencies_at_gamma_cm-1": [49, 49, 69, 69, 87, 87, 91, 118, 130, 157, 157, 159, 159, 192, 200, 301, 301, 313, 313, 535, 598], "highest_longitudinal_frequency_at_gamma_cm-1": 600, "frequencies_at_zone_boundary_cm-1": {"A": [30, 30, 32, 32, 52, 57, 74, 74, 86, 86, 140, 155, 157, 157, 159, 159, 195, 199, 302, 302, 313, 313, 596, 600], "M": [53, 61, 68, 78, 93, 93, 106, 113, 122, 130, 154, 159, 160, 165, 173, 177, 204, 210, 292, 301, 366, 380, 509, 525], "L": [53, 62, 67, 76, 93, 97, 104, 113, 121, 130, 155, 159, 160, 161, 175, 179, 204, 210, 292, 301, 370, 377, 509, 525]}, "dispersion_cm-1": {"(ζ, 0, 0)": {"ζ = 0": [0, 0, 0, 49, 49, 69, 69, 87, 88, 91, 118, 130, 157, 158, 159, 190, 192, 200, 301, 308, 313, 379, 535, 598], "ζ = 1/8*": [26, 29, 50, 52, 64, 72, 74, 90, 96, 108, 111, 125, 157, 159, 162, 185, 195, 198, 300, 311, 332, 379, 532, 578], "ζ = 1/4*": [44, 54, 55, 69, 79, 84, 91, 99, 112, 120, 127, 136, 158, 159, 165, 178, 199, 203, 297, 307, 357, 380, 524, 546], "ζ = 3/8*": [51, 61, 64, 73, 90, 92, 99, 109, 120, 133, 143, 152, 158, 159, 171, 181, 201, 207, 294, 303, 365, 380, 514, 529], "ζ = 1/2": [53, 61, 68, 78, 93, 93, 106, 113, 122, 130, 154, 159, 160, 165, 173, 177, 204, 210, 292, 301, 366, 380, 509, 525]}, "(ζ, ζ, 0)": {"ζ = 0": [0, 0, 0, 49, 49, 69, 69, 87, 88, 91, 118, 130, 157, 158, 159, 190, 192, 200, 301, 308, 313, 379, 535, 598], "ζ = 1/6*": [57, 62, 66, 68, 79, 89, 97, 110, 111, 122, 128, 139, 162, 162, 168, 175, 199, 202, 300, 309, 358, 376, 521, 539], "ζ = 1/4*": [54, 74, 82, 88, 94, 97, 110, 118, 124, 136, 141, 152, 168, 169, 171, 171, 199, 201, 311, 317, 353, 364, 509, 525], "ζ = 1/3*": [53, 71, 85, 103, 103, 108, 110, 116, 134, 146, 149, 157, 158, 165, 174, 174, 197, 200, 333, 334, 339, 340, 504, 523], "ζ = 1/2": [53, 61, 68, 78, 93, 93, 106, 113, 122, 130, 154, 159, 160, 165, 173, 177, 204, 210, 292, 301, 366, 380, 509, 525]}, "(0, 0, ζ)": {"ζ = 0": [0, 0, 0, 49, 49, 69, 69, 87, 87, 91, 121, 157, 157, 159, 159, 165, 192, 200, 301, 301, 313, 313, 595, 600], "ζ = 1/8*": [8, 8, 14, 47, 47, 70, 70, 87, 87, 87, 124, 157, 157, 159, 159, 164, 192, 200, 301, 301, 313, 313, 595, 600], "ζ = 1/4*": [16, 16, 28, 43, 43, 72, 72, 78, 87, 87, 131, 157, 157, 159, 159, 161, 194, 200, 301, 301, 313, 313, 595, 600], "ζ = 3/8*": [24, 24, 38, 38, 41, 67, 73, 73, 86, 86, 137, 157, 157, 157, 159, 159, 195, 199, 302, 302, 313, 313, 596, 600], "ζ = 1/2": [30, 30, 32, 32, 52, 57, 74, 74, 86, 86, 140, 155, 157, 157, 159, 159, 195, 199, 302, 302, 313, 313, 596, 600]}}, "density_of_states": {"bin_width_cm-1": 40, "percent_of_modes": [1, 15, 20, 17, 16, 5, 0, 8, 3, 6, 0, 0, 3, 5, 1]}, "mean_frequency_cm-1": 193, "mean_frequency_by_element_cm-1": {"Ba": 101, "Sr": 127, "Zn": 150, "O": 371, "Se": 136}, "debye_temperature_of_the_mean_frequency_K": 370, "widest_gap_cm-1": 124, "branch_groups": [{"branches": 18, "range_cm-1": [0, 210], "kinetic_energy_percent": {"Se": 33, "Zn": 32, "Ba": 16, "Sr": 16}}, {"branches": 4, "range_cm-1": [292, 380], "kinetic_energy_percent": {"O": 93}}, {"branches": 2, "range_cm-1": [504, 600], "kinetic_energy_percent": {"O": 87, "Zn": 13}}], "zero_point_energy_meV_per_atom": 35.8, "vibrational_free_energy_meV_per_atom": {"50 K": 35, "100 K": 31, "200 K": 11, "298 K": -19, "600 K": -152, "1000 K": -388}, "vibrational_entropy_J_per_K_mol_atoms": {"50 K": 4.2, "100 K": 12.3, "200 K": 24.8, "298 K": 33.5, "600 K": 50.0, "1000 K": 62.6}, "isochoric_heat_capacity_J_per_K_mol_atoms": {"50 K": 8.0, "100 K": 15.1, "200 K": 20.7, "298 K": 22.7, "600 K": 24.3, "1000 K": 24.7}, "isochoric_specific_heat_at_298_K_J_per_g_K": 0.333, "mean_on_site_force_constant_N_per_m": {"Ba": 111, "Sr": 101, "Zn": 121, "O": 144, "Se": 96}, "rms_displacement_along_one_axis_at_298_K_Å": {"Ba": 0.103, "Sr": 0.098, "Zn": 0.109, "O": 0.103, "Se": 0.096}, "rms_displacement_along_one_axis_at_0_K_Å": {"Ba": 0.039, "Sr": 0.043, "Zn": 0.048, "O": 0.06, "Se": 0.043}, "rms_displacement_by_axis_at_298_K_Å": {"Ba": {"c": 0.116, "perpendicular to c": 0.095}, "Sr": {"c": 0.11, "perpendicular to c": 0.091}, "Zn": {"c": 0.098, "perpendicular to c": 0.114}, "O": {"c": 0.098, "perpendicular to c": 0.106}, "Se": {"c": 0.1, "perpendicular to c": 0.094}}}, "structure": {"cell": {"a": 4.091, "c": 12.048}, "sites": [["Ba", "1a", 0, 0, 0], ["Sr", "1b", "1/3", "2/3", 0.4996], ["Zn", "1c", "2/3", "1/3", 0.2891], ["Zn", "1c", "2/3", "1/3", 0.7716], ["O", "1c", "2/3", "1/3", 0.4456], ["O", "1c", "2/3", "1/3", 0.9285], ["Se", "1a", 0, 0, 0.6974], ["Se", "1b", "1/3", "2/3", 0.2145]], "relaxed_in": "r²SCAN", "starting_structure": "a calculated one from the Open Quantum Materials Database"}, "ground_state": {"method": "r²SCAN", "program": "dft", "energy_above_hull_meV_per_atom": 24, "magnetic_order": "none"}, "notes_on_the_results": {"notes": ["The zone's boundary is listed only where a wave doubles the cell. The softest mode there has 47% of its kinetic energy on Ba, 24% on Se and 22% on Zn, and moves the atoms mostly perpendicular to c."]}, "run_times": {"this_property": ["r²SCAN single point, 17 runs (8 atoms, 192 k-points): 14 to 52 s each on 4 vCPUs (AMD EPYC), summing to 8.1 min.", "r²SCAN single point, 40 runs (16 atoms, 96 k-points): 17 to 23 s each on 16 vCPUs (AMD EPYC), summing to 13 min.", "r²SCAN DFPT permittivity and Born charges with their ground state (8 atoms, 144 k-points, further k-points of its own for the field's response): 32 s on 16 vCPUs (AMD EPYC).", "phonopy, phonon spectrum and thermal properties from given force constants (8 atoms): 2 s on 4 vCPUs (AMD EPYC).", "phonopy, phonon density of states from given force constants (8 atoms): 2 s on 4 vCPUs (AMD EPYC).", "phonopy, phonon dispersion from given force constants (8 atoms): 2 s on 4 vCPUs (AMD EPYC).", "Together these used 4.2 vCPU-hours."]}}